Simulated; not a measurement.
{"material": "amorphous La₀.₈Sr₀.₂O₁.₄ on 4H-SiC", "family": "amorphous insulators on GaN and silicon carbide", "design": {"channel": "4H-SiC", "host": "La", "guest": "Sr", "share": 0.2, "nitrogen": 0}, "what": "one cell of amorphous La₀.₈Sr₀.₂O₁.₄", "formula": "La32Sr8O56", "method": "Quenched from the melt with the learned potential PET-MAD, which also gave the vibrations, and relaxed with its cell in r²SCAN (our DFT code). The gap with vibrations is from one snapshot, so its difference from the gap at rest is noisy. A gap is at Γ. It passes over one filled level for every 20 anions, and up to as many empty ones that are spread over fewer than ten atoms. The optical permittivity is from r²SCAN in VASP.", "check_against_measurements": {"summary": "Barriers for holes were compared with 18 photoemission values from three groups, mostly of simple oxides on GaN. A change of insulator within one group's values was 0.63 eV off, against 1.03 eV for predicting no change, but among the metal oxides alone it was hardly better than predicting no change. Barriers for electrons failed the same check (1.6 eV off, no better than no change), and oxynitrides, the interface's own dipole and the other properties are unchecked.", "properties": {"barrier for holes": {"bar": "missed, with an error in a change of 0.63 eV, where 0.5 was allowed and predicting no change gives 1.03", "least_change_taken_as_resolved": "0.65 eV"}}, "failed": {"barrier for electrons": "an error in a change of 1.63 eV, against a bar of 0.50 and 1.60 for predicting no change"}}, "known_limit": "Against 12 measured cases on GaN and SiC, ten of this method's conduction edges were within about 0.8 eV, as often high as low. MgO's was about 3 eV too low, and that of an oxide of Al and Ti 1.5 eV too high. So a change in the barrier for electrons between insulators was no better than predicting none.", "caveats": ["By our own rule, a cell is partly crystallised if its cations' strongest Bragg peak is over half a perfect crystal's. Glassy ones have 0.15 to 0.4 of it, and some lie between.", "The hybrid's gaps of these glasses can miss those of real films by about 2 eV either way. Silica's is 9.9 eV against a measured 8.9 (Afanas'ev and Stesmans, 2000), and MgO's barriers on GaN are 2.3 eV for holes and 0.1 for electrons, against a measured 1.2 and 2.8 (Supardan and colleagues, 2019)."], "quench_ps": 13.8, "partly_crystallised": false, "density_g_cm3": 5.447, "optical_permittivity_zz": 3.842, "gap_ev": {"r2scan": 3.344, "hse06": 4.313, "dielectric_dependent_pbe0": 5.131, "dielectric_dependent_pbe0_with_vibrations": 4.87}, "cations": {"La": {"anions_around": 5.812, "median_bond_angstrom": 2.424}, "Sr": {"anions_around": 5.5, "median_bond_angstrom": 2.5}}, "largest_force_left_ev_angstrom": 0.05, "structure_from_learned_potential": {"lattice_angstrom": [[12.207, 0.0, 0.0], [0.0, 12.207, 0.0], [0.0, 0.0, 12.207]], "sites_fractional": [["La", 0.1106, 0.442, 0.3685], ["O", 0.6467, 0.0754, 0.2485], ["La", 0.2233, 0.025, 0.793], ["O", 0.3951, 0.0217, 0.4243], ["O", 0.8439, 0.8199, 0.5105], ["O", 0.182, 0.0092, 0.5985], ["La", 0.9239, 0.6956, 0.3879], ["La", 0.9984, 0.9202, 0.5956], ["La", 0.4895, 0.9623, 0.2551], ["La", 0.7048, 0.2878, 0.9045], ["La", 0.5862, 0.5131, 0.0363], ["La", 0.8451, 0.5855, 0.8853], ["La", 0.9852, 0.912, 0.168], ["O", 0.8025, 0.7711, 0.8891], ["O", 0.0951, 0.759, 0.1164], ["O", 0.4267, 0.0518, 0.7367], ["Sr", 0.5505, 0.2421, 0.1688], ["O", 0.8729, 0.201, 0.943], ["La", 0.2079, 0.9809, 0.4102], ["O", 0.6924, 0.479, 0.8774], ["O", 0.7065, 0.3548, 0.1103], ["O", 0.2638, 0.5662, 0.3785], ["O", 0.3565, 0.2669, 0.5678], ["O", 0.9569, 0.4576, 0.7587], ["Sr", 0.3867, 0.7439, 0.7795], ["O", 0.1151, 0.0354, 0.2482], ["La", 0.7626, 0.9611, 0.3853], ["Sr", 0.2449, 0.9909, 0.0991], ["O", 0.3827, 0.125, 0.2005], ["La", 0.7236, 0.8025, 0.0583], ["O", 0.1642, 0.4058, 0.5416], ["O", 0.1783, 0.3846, 0.0006], ["O", 0.8348, 0.9611, 0.0441], ["O", 0.799, 0.3183, 0.5233], ["O", 0.8799, 0.0534, 0.2545], ["La", 0.631, 0.6852, 0.3331], ["O", 0.3584, 0.5638, 0.7042], ["O", 0.3137, 0.8781, 0.9146], ["O", 0.1696, 0.1771, 0.4329], ["Sr", 0.368, 0.4758, 0.5329], ["La", 0.3554, 0.214, 0.3818], ["O", 0.5433, 0.8935, 0.0619], ["Sr", 0.132, 0.5409, 0.6834], ["O", 0.029, 0.5778, 0.2547], ["La", 0.1999, 0.7187, 0.2799], ["O", 0.0716, 0.9032, 0.7739], ["O", 0.8024, 0.8046, 0.2536], ["La", 0.9372, 0.0208, 0.878], ["O", 0.3226, 0.8579, 0.231], ["O", 0.668, 0.2033, 0.7455], ["La", 0.1144, 0.5578, 0.066], ["O", 0.5218, 0.5543, 0.4079], ["O", 0.6105, 0.1478, 0.9974], ["O", 0.4994, 0.3321, 0.3371], ["O", 0.078, 0.8289, 0.3944], ["O", 0.5855, 0.8639, 0.3941], ["O", 0.9636, 0.3382, 0.2718], ["La", 0.0357, 0.3258, 0.8816], ["O", 0.4761, 0.6191, 0.9115], ["O", 0.9215, 0.0646, 0.4895], ["O", 0.5427, 0.804, 0.6811], ["O", 0.5605, 0.4076, 0.6024], ["La", 0.8541, 0.4662, 0.1818], ["O", 0.9989, 0.5738, 0.5146], ["La", 0.3235, 0.4672, 0.8756], ["La", 0.5722, 0.5407, 0.7376], ["La", 0.3973, 0.4976, 0.2562], ["O", 0.1774, 0.6096, 0.8836], ["La", 0.7765, 0.1232, 0.1158], ["Sr", 0.4042, 0.7448, 0.0632], ["O", 0.856, 0.9841, 0.7082], ["La", 0.4834, 0.0256, 0.9258], ["O", 0.4295, 0.3868, 0.0849], ["La", 0.2855, 0.2648, 0.0921], ["La", 0.8607, 0.4823, 0.5972], ["Sr", 0.1271, 0.7966, 0.9242], ["O", 0.9499, 0.4716, 0.0102], ["La", 0.1739, 0.2408, 0.6202], ["O", 0.3213, 0.1196, 0.958], ["O", 0.2599, 0.3474, 0.2672], ["O", 0.6599, 0.0467, 0.5352], ["O", 0.0757, 0.1548, 0.7889], ["O", 0.196, 0.3684, 0.7699], ["O", 0.0725, 0.9751, 0.0049], ["La", 0.9995, 0.1674, 0.343], ["O", 0.7526, 0.6032, 0.6935], ["O", 0.2844, 0.6047, 0.1418], ["O", 0.4932, 0.3762, 0.8316], ["La", 0.7936, 0.1475, 0.6169], ["La", 0.4901, 0.2455, 0.6993], ["La", 0.6428, 0.4025, 0.4347], ["O", 0.5359, 0.6392, 0.1759], ["Sr", 0.7437, 0.8063, 0.6954], ["O", 0.7558, 0.6088, 0.0661], ["O", 0.7713, 0.5497, 0.3666], ["La", 0.506, 0.9512, 0.5697]]}, "structure_after_r2scan": {"lattice_angstrom": [[12.269, -0.06, -0.005], [-0.06, 12.282, -0.131], [-0.005, -0.131, 12.225]], "sites_fractional": [["La", 0.1102, 0.4459, 0.3685], ["O", 0.6482, 0.0742, 0.248], ["La", 0.2238, 0.0232, 0.7921], ["O", 0.3946, 0.0228, 0.423], ["O", 0.8437, 0.8225, 0.51], ["O", 0.1831, 0.0073, 0.5985], ["La", 0.9234, 0.6962, 0.3884], ["La", 0.9962, 0.9256, 0.5957], ["La", 0.4891, 0.9635, 0.2559], ["La", 0.711, 0.2856, 0.9089], ["La", 0.5854, 0.5122, 0.0365], ["La", 0.8444, 0.5823, 0.8857], ["La", 0.9864, 0.9104, 0.168], ["O", 0.8003, 0.7658, 0.8902], ["O", 0.0996, 0.7588, 0.1152], ["O", 0.4285, 0.0511, 0.737], ["Sr", 0.5534, 0.2416, 0.1699], ["O", 0.8755, 0.1989, 0.9422], ["La", 0.2073, 0.9815, 0.4099], ["O", 0.6924, 0.4749, 0.8776], ["O", 0.7055, 0.3572, 0.1123], ["O", 0.2634, 0.569, 0.3811], ["O", 0.3555, 0.2668, 0.5681], ["O", 0.9536, 0.4519, 0.7573], ["Sr", 0.3938, 0.7455, 0.7785], ["O", 0.1155, 0.0341, 0.2476], ["La", 0.7634, 0.9621, 0.3845], ["Sr", 0.2456, 0.9894, 0.0985], ["O", 0.3856, 0.1257, 0.1994], ["La", 0.7224, 0.8006, 0.0577], ["O", 0.158, 0.4023, 0.541], ["O", 0.179, 0.3842, 0.0019], ["O", 0.8362, 0.9582, 0.0432], ["O", 0.7966, 0.3188, 0.5232], ["O", 0.8812, 0.0537, 0.2543], ["La", 0.6313, 0.6852, 0.3332], ["O", 0.3533, 0.5669, 0.7049], ["O", 0.3127, 0.8756, 0.9126], ["O", 0.169, 0.1736, 0.4335], ["Sr", 0.3672, 0.4751, 0.5346], ["La", 0.3531, 0.2154, 0.3789], ["O", 0.5421, 0.8915, 0.061], ["Sr", 0.13, 0.5384, 0.6832], ["O", 0.03, 0.5807, 0.2562], ["La", 0.2006, 0.7193, 0.2796], ["O", 0.0718, 0.8991, 0.771], ["O", 0.8044, 0.8063, 0.2538], ["La", 0.9409, 0.0208, 0.8788], ["O", 0.3225, 0.8589, 0.2299], ["O", 0.6686, 0.2102, 0.746], ["La", 0.113, 0.5578, 0.0665], ["O", 0.5234, 0.5563, 0.409], ["O", 0.6116, 0.1469, 0.9967], ["O", 0.4989, 0.3328, 0.3383], ["O", 0.0766, 0.8295, 0.3908], ["O", 0.5861, 0.8651, 0.3913], ["O", 0.9633, 0.3391, 0.2722], ["La", 0.0364, 0.3265, 0.8813], ["O", 0.4782, 0.6203, 0.9116], ["O", 0.9233, 0.0696, 0.4901], ["O", 0.5461, 0.8106, 0.6798], ["O", 0.5571, 0.4093, 0.6019], ["La", 0.8538, 0.4646, 0.1818], ["O", 0.9984, 0.5775, 0.5157], ["La", 0.3198, 0.471, 0.8746], ["La", 0.5734, 0.5376, 0.7407], ["La", 0.3965, 0.4985, 0.2587], ["O", 0.1696, 0.606, 0.8858], ["La", 0.7762, 0.1169, 0.1159], ["Sr", 0.403, 0.7427, 0.0637], ["O", 0.8555, 0.9876, 0.7095], ["La", 0.4827, 0.0245, 0.9259], ["O", 0.4344, 0.3862, 0.0891], ["La", 0.2894, 0.2664, 0.0894], ["La", 0.8618, 0.4822, 0.5955], ["Sr", 0.127, 0.795, 0.9212], ["O", 0.9477, 0.4694, 0.0102], ["La", 0.1753, 0.2393, 0.62], ["O", 0.3219, 0.117, 0.9577], ["O", 0.2595, 0.3475, 0.2679], ["O", 0.6609, 0.0502, 0.5348], ["O", 0.0775, 0.1523, 0.7902], ["O", 0.1943, 0.3687, 0.7695], ["O", 0.0734, 0.972, 0.0049], ["La", 0.0006, 0.1693, 0.3421], ["O", 0.7523, 0.6019, 0.6937], ["O", 0.2842, 0.6026, 0.1431], ["O", 0.4851, 0.3788, 0.83], ["La", 0.7938, 0.1501, 0.6177], ["La", 0.4902, 0.2465, 0.6998], ["La", 0.6418, 0.4055, 0.435], ["O", 0.5325, 0.6386, 0.1778], ["Sr", 0.7451, 0.8051, 0.6957], ["O", 0.7547, 0.6088, 0.0675], ["O", 0.7709, 0.5508, 0.3643], ["La", 0.5076, 0.9545, 0.5687]]}, "run_times": ["r²SCAN and HSE06 on the channel's crystal in our DFT code (8 atoms): 8 s on 16 vCPUs (Intel Xeon).", "melt, quench and vibrations of the glass with PET-MAD, 6 runs (96 atoms): 636 to 1,810 s each on 4 vCPUs (AMD EPYC, Intel Xeon).", "r²SCAN relaxation of the glass in our DFT code, 6 runs (96 atoms): 175 to 1,143 s each on 16 vCPUs (Intel Xeon).", "levels of the glass in our DFT code, once with HSE06 and twice with dielectric-dependent PBE0, 6 runs (96 atoms): 514 to 843 s each on 16 vCPUs (Intel Xeon).", "melt and quench of the insulator on the channel with PET-MAD, 10 runs (264 atoms): 719 to 1,829 s each on 16 vCPUs (AMD EPYC, Intel Xeon).", "r²SCAN relaxation of the stack in our DFT code, 10 runs (360 atoms): 271 to 690 s each on 16 vCPUs (AMD EPYC, Intel Xeon)."]}